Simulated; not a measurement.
{"material": "RhTe₂ on 6H-SiC(000-1)", "family": "contacts to silicon carbide", "design": {"semiconductor": "6H-SiC", "face": "(000-1)", "contact": "RhTe2"}, "name": "RhTe₂ on 6H-SiC(000-1)", "semiconductor": "6H-SiC", "semiconductor_face": "(000-1)", "contact": "RhTe2", "contact_structure": "relaxed from COD 1538719", "contact_space_group": "P-3m1", "spin": "none, so any magnetic order is left out", "terminating_element": null, "segregated_element": null, "method": "Periodic cells of alternating semiconductor and contact, each with two interfaces and its own orientation of the contact, which takes the strain. The learned potential PET-MAD chose each cell's endings and arrangement. Our DFT code then relaxed all but the semiconductor's middle in r²SCAN (PAW, 480 eV). A barrier joins r²SCAN's Fermi level to the bulk's HSE06 band edges through the electrostatic potential in that middle, with spin–orbit coupling in the valence edge. It is the named face's, and the interface energy is the mean of that face's and the opposite one's. The interface energy is against the bulk semiconductor and the strained contact, whose strain energy is the learned potential's, at the chemical potentials given, which are in the middle of any range that is left free, and against the pure element for any added atoms. That with no reservoir has each cell at the potentials that favour it least, of those that the two crystals allow. A relaxation has settled once its forces are under 0.12 eV/Å and the next step promises under 0.03 eV, or once they are under 0.35 eV/Å and two steps have gained under 0.03 eV.", "check_against_measurements": {"summary": "This method failed its comparison with measurements on such contacts. Against 8 published barriers of cleanly laid or reacted contacts on bare 6H-SiC, it was 0.39 eV off (root mean square), and 0.18 eV too high on average. Seven more, on oxygen-covered 3C-SiC, were 0.71 eV too low. Over all 15, the difference between two contacts was 0.51 eV off, which is worse than the 0.41 eV of predicting none, and had the right sign in only 12 of 23 pairs that differ by 0.2 eV or more. Most compounds, and interface energies, are unchecked. The calculated gaps are 0.11 to 0.14 eV under the measured ones in Hara's thesis (Kyoto University). So these values are this method's, and aren't known to be a real contact's.", "properties": {}}, "notes": ["with one cell, the barrier is that of the arrangement found, and another search could give a different one", "on this polar face the barrier is rough, as the potential's slope in the semiconductor's middle is followed in a straight line to the face", "every interface is clean and at 0 K; the search lets the outer 3 to 4 Å of each crystal mix, which for a reactive metal can take up most or all of the contact, as that may be only 11 Å thick", "the search is short and can miss the lowest arrangement, and the barriers have no image lowering or band bending", "the k-mesh is shifted to leave out the zone's centre, so states at a band's very edge aren't sampled; a negative barrier means that the Fermi level lies in the band, and its size is rough", "VASP supplied the band edges' small steps from the k-mesh to the true extrema, and the spin–orbit shift", "the search could add or remove outer atoms, so the element that meets the contact needn't be the one that usually ends this face"], "electron_barrier_eV": 0.8, "hole_barrier_eV": 2.11, "hse06_band_gap_eV": 2.91, "interface_energy_J_per_m2": 0.88, "interface_energy_with_no_reservoir_J_per_m2": 1.68, "values_are": "means over the cells", "cells_without_a_result": 0, "barrier_standard_error_eV": 0.27, "barrier_standard_error_is": "from the 0.27 eV by which such a contact's cells usually scatter", "chemical_potentials_against_the_elements_eV": {"Si": -0.36, "C": -0.36, "Rh": -0.65, "Te": -0.33}, "cells": [{"contact_face": "(0001)", "contact_strains_percent": [3.4, 3.4], "area_angstrom2": 57.4, "formula": "C63Rh17Si70Te24", "electron_barrier_eV": 0.8, "hole_barrier_eV": 2.11, "interface_energy_J_per_m2": 0.88, "rough_electron_barrier_at_the_opposite_face_eV": 1.11, "k_mesh": [4, 4, 1], "largest_force_eV_per_angstrom": 0.071, "relaxation_settled": true, "thickest_mixed_layer_angstrom": 0.0, "contact_atoms": 41, "contact_atoms_over_3.6_angstrom_from_the_semiconductors": 25, "structure_from_the_learned_potential": {"lattice_angstrom": [[6.153, 5.329, 0.0], [-7.692, 2.664, 0.0], [-2.455, -0.025, 41.905]], "species": ["Te", "Te", "Rh", "Te", "Te", "Rh", "Rh", "Si", "Si", "Si", "Si", "Si", "Si", "Si", "C", "C", "C", "C", "C", "C", "C", "Si", "Si", "Si", "Si", "Si", "Si", "Si", "C", "C", "C", "C", "C", "C", "C", "Si", "Si", "Si", "Si", "Si", "Si", "Si", "C", "C", "C", "C", "C", "C", "C", "Si", "Si", "Si", "Si", "Si", "Si", "Si", "C", "C", "C", "C", "C", "C", "C", "Si", "Si", "Si", "Si", "Si", "Si", "Si", "C", "C", "C", "C", "C", "C", "C", "Si", "Si", "Si", "Si", "Si", "Si", "Si", "C", "C", "C", "C", "C", "C", "C", "Si", "Si", "Si", "Si", "Si", "Si", "Si", "C", "C", "C", "C", "C", "C", "C", "Si", "Si", "Si", "Si", "Si", "Si", "Si", "C", "C", "C", "C", "C", "C", "C", "Si", "Si", "Si", "Si", "Si", "Si", "Si", "C", "C", "C", "C", "C", "C", "C", "Si", "Si", "Si", "Si", "Si", "Si", "Si", "Rh", "Rh", "Rh", "Rh", "Rh", "Rh", "Te", "Te", "Te", "Te", "Te", "Te", "Te", "Te", "Rh", "Rh", "Rh", "Rh", "Te", "Te", "Te", "Te", "Te", "Te", "Te", "Te", "Rh", "Rh", "Rh", "Rh", "Te", "Te", "Te", "Te"], "cartesian_positions_angstrom": [[-0.398, 7.403, -12.866], [-4.117, 4.844, -12.858], [4.738, 4.537, -12.848], [1.01, 4.233, -12.856], [-2.576, 1.642, -12.849], [-1.612, 4.215, -12.844], [0.028, 1.792, -12.748], [-1.536, 4.419, -10.505], [4.632, 4.455, -10.5], [-0.003, 1.787, -10.453], [-4.59, 4.468, -10.336], [-0.024, 7.118, -10.335], [1.499, 4.421, -10.328], [-3.043, 1.766, -10.315], [1.534, 6.221, -9.793], [-1.549, 6.199, -9.784], [-6.142, 3.574, -9.776], [3.079, 3.583, -9.771], [-3.072, 3.548, -9.757], [-1.514, 0.878, -9.743], [-0.025, 3.542, -9.74], [-1.544, 6.211, -7.89], [3.078, 3.564, -7.869], [-1.526, 0.884, -7.866], [-6.152, 3.564, -7.868], [-0.012, 3.548, -7.865], [-3.07, 3.553, -7.862], [1.535, 6.22, -7.862], [-4.616, 2.668, -7.255], [-0.004, 5.33, -7.257], [-1.53, 7.988, -7.255], [-3.079, 5.332, -7.255], [3.077, 5.336, -7.252], [1.539, 2.671, -7.251], [-1.541, 2.66, -7.239], [-4.614, 2.665, -5.349], [-3.076, 5.332, -5.352], [-1.538, 2.664, -5.345], [-0.001, 5.331, -5.353], [0.004, -0.002, -5.353], [1.54, 2.667, -5.35], [3.078, 5.332, -5.349], [-6.152, 3.554, -4.723], [3.077, 3.555, -4.722], [-3.077, 3.554, -4.722], [-1.538, 6.217, -4.722], [-1.535, 0.886, -4.722], [0.001, 3.554, -4.722], [1.538, 6.217, -4.723], [-6.153, 3.553, -2.831], [3.077, 3.553, -2.831], [-3.077, 3.553, -2.831], [-1.538, 6.217, -2.831], [-1.538, 0.888, -2.831], [0.0, 3.553, -2.831], [1.538, 6.217, -2.831], [0.0, 1.776, -2.204], [1.538, 4.441, -2.204], [-4.615, 4.441, -2.204], [4.615, 4.441, -2.204], [-3.077, 1.776, -2.204], [-1.538, 4.441, -2.204], [0.0, 7.105, -2.204], [0.0, 1.776, -0.317], [1.538, 4.441, -0.317], [-4.615, 4.441, -0.317], [4.615, 4.441, -0.317], [-3.077, 1.776, -0.317], [-1.538, 4.441, -0.317], [0.0, 7.105, -0.317], [-4.615, 2.664, 0.307], [-3.077, 5.329, 0.307], [-1.538, 2.664, 0.307], [0.0, 5.329, 0.307], [0.0, 0.0, 0.307], [1.538, 2.664, 0.307], [3.077, 5.329, 0.307], [-4.615, 2.664, 2.2], [-3.077, 5.329, 2.2], [-1.538, 2.664, 2.2], [0.0, 5.329, 2.2], [0.0, 0.0, 2.2], [1.538, 2.664, 2.2], [3.077, 5.329, 2.2], [0.0, 1.776, 2.831], [1.538, 4.441, 2.831], [-4.615, 4.441, 2.831], [4.615, 4.441, 2.831], [-3.077, 1.776, 2.831], [-1.538, 4.441, 2.831], [0.0, 7.105, 2.831], [0.0, 1.773, 4.719], [1.542, 4.441, 4.716], [-4.617, 4.441, 4.717], [4.617, 4.437, 4.713], [-3.079, 1.774, 4.718], [-1.54, 4.438, 4.716], [0.001, 7.101, 4.719], [-6.152, 3.548, 5.353], [3.082, 3.554, 5.349], [-3.083, 3.553, 5.349], [-1.538, 6.212, 5.35], [-1.542, 0.88, 5.346], [0.004, 3.555, 5.342], [1.539, 6.214, 5.357], [0.011, 3.557, 7.22], [-1.548, 0.874, 7.227], [-3.084, 3.553, 7.231], [-1.537, 6.21, 7.232], [3.083, 3.555, 7.232], [-6.15, 3.544, 7.238], [1.533, 6.212, 7.244], [-1.533, 2.662, 7.799], [1.557, 2.664, 7.848], [-1.543, 7.981, 7.858], [-0.004, 5.332, 7.885], [-3.074, 5.332, 7.883], [-4.615, 2.652, 7.89], [3.059, 5.321, 7.897], [-1.52, 2.657, 9.65], [1.57, 2.679, 9.728], [6.135, 5.317, 9.742], [-3.063, 5.329, 9.781], [-0.012, 5.326, 9.785], [-4.617, 2.654, 9.793], [3.051, 5.327, 9.807], [0.021, 3.533, 10.302], [-1.565, 0.902, 10.311], [-6.165, 3.57, 10.343], [-3.044, 3.532, 10.34], [-1.543, 6.218, 10.467], [3.101, 3.553, 10.469], [1.501, 6.21, 10.493], [1.126, 1.107, 12.14], [-0.096, 3.227, 12.146], [-1.446, 1.21, 12.15], [-2.652, 3.352, 12.154], [3.311, 3.497, 12.381], [-1.547, 6.218, 12.393], [1.27, 6.284, 12.403], [-3.039, 4.855, 13.747], [-0.07, 4.819, 13.768], [-6.249, 2.277, 13.753], [4.688, 4.967, 13.788], [1.734, 2.58, 13.81], [-3.294, 1.874, 13.83], [-0.792, 2.05, 15.179], [2.274, 4.89, 15.195], [-4.62, 3.562, 15.469], [-1.543, 6.168, 15.647], [0.825, 6.646, 18.282], [4.668, 5.306, 18.297], [-2.258, 3.986, 18.297], [1.595, 2.646, 18.288], [-6.87, 3.09, 19.556], [-3.026, 1.759, 19.546], [-3.797, 5.753, 19.567], [0.054, 4.429, 19.551], [-4.567, 3.53, 20.84], [-0.716, 2.207, 20.831], [-1.481, 6.201, 20.84], [2.356, 4.871, 20.836], [0.82, 6.635, 23.609], [4.709, 5.368, 23.612], [-2.252, 3.952, 23.602], [1.636, 2.658, 23.571], [-6.823, 3.126, 24.917], [-3.044, 1.75, 24.929], [-3.747, 5.795, 24.856], [0.058, 4.39, 24.885], [-4.473, 3.633, 26.189], [-0.744, 2.174, 26.133], [-1.429, 6.217, 26.062], [2.35, 4.808, 26.202]]}, "structure_relaxed_in_r2scan": {"lattice_angstrom": [[6.153, 5.329, 0.0], [-7.692, 2.664, 0.0], [-2.632, -0.111, 41.958]], "species": ["Te", "Te", "Rh", "Te", "Te", "Rh", "Rh", "Si", "Si", "Si", "Si", "Si", "Si", "Si", "C", "C", "C", "C", "C", "C", "C", "Si", "Si", "Si", "Si", "Si", "Si", "Si", "C", "C", "C", "C", "C", "C", "C", "Si", "Si", "Si", "Si", "Si", "Si", "Si", "C", "C", "C", "C", "C", "C", "C", "Si", "Si", "Si", "Si", "Si", "Si", "Si", "C", "C", "C", "C", "C", "C", "C", "Si", "Si", "Si", "Si", "Si", "Si", "Si", "C", "C", "C", "C", "C", "C", "C", "Si", "Si", "Si", "Si", "Si", "Si", "Si", "C", "C", "C", "C", "C", "C", "C", "Si", "Si", "Si", "Si", "Si", "Si", "Si", "C", "C", "C", "C", "C", "C", "C", "Si", "Si", "Si", "Si", "Si", "Si", "Si", "C", "C", "C", "C", "C", "C", "C", "Si", "Si", "Si", "Si", "Si", "Si", "Si", "C", "C", "C", "C", "C", "C", "C", "Si", "Si", "Si", "Si", "Si", "Si", "Si", "Rh", "Rh", "Rh", "Rh", "Rh", "Rh", "Te", "Te", "Te", "Te", "Te", "Te", "Te", "Te", "Rh", "Rh", "Rh", "Rh", "Te", "Te", "Te", "Te", "Te", "Te", "Te", "Te", "Rh", "Rh", "Rh", "Rh", "Te", "Te", "Te", "Te"], "cartesian_positions_angstrom": [[-0.361, 7.491, -12.874], [-4.052, 4.878, -12.861], [4.777, 4.535, -12.846], [1.007, 4.165, -12.872], [-2.6, 1.582, -12.846], [-1.591, 4.181, -12.857], [-0.053, 1.796, -12.708], [-1.536, 4.417, -10.5], [4.626, 4.455, -10.496], [-0.006, 1.79, -10.424], [-4.59, 4.464, -10.339], [-0.025, 7.12, -10.344], [1.497, 4.415, -10.337], [-3.047, 1.764, -10.316], [1.53, 6.215, -9.796], [-1.547, 6.203, -9.786], [-6.143, 3.572, -9.768], [3.075, 3.576, -9.769], [-3.071, 3.546, -9.756], [-1.522, 0.879, -9.733], [-0.023, 3.547, -9.726], [-1.544, 6.21, -7.894], [3.074, 3.562, -7.873], [-1.529, 0.883, -7.862], [-6.151, 3.563, -7.866], [-0.013, 3.549, -7.859], [-3.07, 3.55, -7.866], [1.532, 6.216, -7.867], [-4.616, 2.664, -7.248], [-0.005, 5.33, -7.246], [-1.531, 7.987, -7.247], [-3.081, 5.33, -7.252], [3.074, 5.333, -7.244], [1.538, 2.67, -7.24], [-1.541, 2.659, -7.229], [-4.616, 2.663, -5.351], [-3.078, 5.33, -5.354], [-1.54, 2.663, -5.344], [-0.003, 5.33, -5.352], [0.002, -0.003, -5.353], [1.538, 2.665, -5.349], [3.074, 5.33, -5.35], [-6.154, 3.552, -4.718], [3.077, 3.553, -4.718], [-3.079, 3.553, -4.718], [-1.54, 6.216, -4.718], [-1.538, 0.886, -4.717], [-0.0, 3.553, -4.716], [1.536, 6.217, -4.718], [-6.153, 3.553, -2.831], [3.077, 3.553, -2.831], [-3.077, 3.553, -2.831], [-1.538, 6.217, -2.831], [-1.538, 0.888, -2.831], [0.0, 3.553, -2.831], [1.538, 6.217, -2.831], [0.0, 1.776, -2.204], [1.538, 4.441, -2.204], [-4.615, 4.441, -2.204], [4.615, 4.441, -2.204], [-3.077, 1.776, -2.204], [-1.538, 4.441, -2.204], [0.0, 7.105, -2.204], [0.0, 1.776, -0.317], [1.538, 4.441, -0.317], [-4.615, 4.441, -0.317], [4.615, 4.441, -0.317], [-3.077, 1.776, -0.317], [-1.538, 4.441, -0.317], [0.0, 7.105, -0.317], [-4.615, 2.664, 0.307], [-3.077, 5.329, 0.307], [-1.538, 2.664, 0.307], [0.0, 5.329, 0.307], [0.0, 0.0, 0.307], [1.538, 2.664, 0.307], [3.077, 5.329, 0.307], [-4.615, 2.664, 2.2], [-3.077, 5.329, 2.2], [-1.538, 2.664, 2.2], [0.0, 5.329, 2.2], [0.0, 0.0, 2.2], [1.538, 2.664, 2.2], [3.077, 5.329, 2.2], [0.0, 1.776, 2.831], [1.538, 4.441, 2.831], [-4.615, 4.441, 2.831], [4.615, 4.441, 2.831], [-3.077, 1.776, 2.831], [-1.538, 4.441, 2.831], [0.0, 7.105, 2.831], [-0.001, 1.775, 4.719], [1.541, 4.443, 4.715], [-4.618, 4.442, 4.716], [4.615, 4.438, 4.713], [-3.081, 1.776, 4.719], [-1.54, 4.439, 4.716], [-0.001, 7.104, 4.719], [-6.154, 3.55, 5.35], [3.08, 3.555, 5.346], [-3.084, 3.555, 5.346], [-1.54, 6.213, 5.347], [-1.544, 0.88, 5.343], [0.005, 3.556, 5.34], [1.536, 6.216, 5.356], [0.008, 3.56, 7.22], [-1.552, 0.876, 7.226], [-3.086, 3.555, 7.23], [-1.542, 6.212, 7.232], [3.079, 3.557, 7.232], [-6.153, 3.548, 7.237], [1.529, 6.214, 7.247], [-1.535, 2.662, 7.797], [1.552, 2.668, 7.844], [-1.547, 7.984, 7.851], [-0.01, 5.333, 7.881], [-3.079, 5.332, 7.878], [-4.619, 2.657, 7.884], [3.056, 5.323, 7.892], [-1.531, 2.659, 9.649], [1.556, 2.683, 9.726], [6.126, 5.322, 9.735], [-3.074, 5.332, 9.782], [-0.02, 5.328, 9.787], [-4.628, 2.658, 9.79], [3.047, 5.329, 9.809], [0.006, 3.532, 10.307], [-1.568, 0.908, 10.313], [-6.181, 3.578, 10.339], [-3.052, 3.531, 10.334], [-1.552, 6.225, 10.454], [3.09, 3.548, 10.462], [1.494, 6.217, 10.48], [1.123, 1.116, 12.141], [-0.101, 3.239, 12.159], [-1.459, 1.205, 12.158], [-2.69, 3.341, 12.149], [3.275, 3.451, 12.377], [-1.558, 6.236, 12.378], [1.278, 6.315, 12.388], [-2.996, 4.866, 13.714], [-0.017, 4.885, 13.722], [-6.306, 2.277, 13.731], [4.635, 4.929, 13.776], [1.676, 2.619, 13.777], [-3.29, 1.856, 13.812], [-0.858, 1.823, 15.262], [2.208, 4.893, 15.238], [-4.64, 3.557, 15.448], [-1.574, 6.103, 15.676], [0.832, 6.667, 18.263], [4.672, 5.36, 18.271], [-2.251, 4.018, 18.28], [1.59, 2.662, 18.252], [-6.884, 3.117, 19.54], [-3.038, 1.774, 19.546], [-3.81, 5.766, 19.54], [0.046, 4.438, 19.554], [-4.615, 3.553, 20.856], [-0.761, 2.217, 20.842], [-1.525, 6.217, 20.829], [2.322, 4.879, 20.85], [0.973, 6.642, 23.579], [4.802, 5.359, 23.611], [-2.164, 3.952, 23.626], [1.774, 2.67, 23.529], [-6.723, 3.127, 24.898], [-2.946, 1.761, 24.988], [-3.678, 5.792, 24.901], [0.161, 4.414, 24.872], [-4.434, 3.624, 26.237], [-0.595, 2.21, 26.078], [-1.346, 6.222, 26.055], [2.404, 4.806, 26.241]]}}], "notes_on_the_results": {"notes": ["the search could add or remove atoms at the chemical potentials given, as if from a reservoir, and the interface energy includes what that gained; had the two crystals been their only source, with pure elements left over, the same cells would give 1.68 J/m², or less if those elements reacted in turn"]}, "run_times": ["structure search with the learned potential PET-MAD, 2 runs (174 to 194 atoms): 492 to 605 s each on 16 vCPUs (AMD EPYC).", "r²SCAN relaxation in our DFT code (174 atoms): 160 s on 16 vCPUs (Intel Xeon).", "r²SCAN single point in our DFT code (174 atoms): 902 s on 16 vCPUs (Intel Xeon)."]}